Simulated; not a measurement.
{"material": "amorphous Ta₅₂Ba₁₉La₁₇Ge₁₂ oxide", "nominal_atomic_percent": {"Ba": 6.37, "Ge": 4.02, "La": 5.7, "O": 66.5, "Ta": 17.42}, "how_its_cells_were_made": "The learned potential PET-MAD-S 1.6 cooled 6 melts of about 102 atoms (starting temperature 4100 to 4500 K) at 91 to 99 K/ps, with its pressure corrected to DFT's, to 45% of their starting temperature, and then to 300 K in a few ps. VASP, in r²SCAN+rVV10 without spin, then relaxed each glass's atoms and volume at 0 K. Springs kept the hot anions from pairing. So fast a quench leaves more disorder than a real glass has, and the composition may really crystallise or unmix.", "cell": "Number 3 of 6. One cell's values scatter about the glass's.", "atoms_in_the_cell": {"Ba": 6, "Ge": 4, "La": 6, "O": 68, "Ta": 18}, "structure": {"method": "A learned potential's quench, last relaxed in r²SCAN+rVV10 by our DFT code.", "cubic_cell_side_angstrom": 11.441, "positions_angstrom": {"Ba": [[7.04, 6.3, 0.21], [0.36, 6.54, 7.43], [7.52, 0.77, 6.31], [10.7, 2.07, 7.93], [4.73, 0.58, 3.4], [3.49, 7.06, 9.13]], "Ge": [[4.56, 4.41, 7.0], [1.51, 4.15, 10.4], [10.86, 8.17, 10.33], [0.94, 3.73, 4.48]], "La": [[8.18, 5.0, 6.86], [11.27, 5.45, 1.73], [2.97, 6.24, 4.57], [3.54, 3.89, 1.55], [0.2, 11.13, 4.48], [8.1, 11.02, 10.55]], "O": [[9.8, 9.74, 3.35], [8.29, 9.46, 6.87], [9.94, 8.57, 8.83], [2.39, 8.24, 6.13], [4.18, 4.11, 3.94], [8.06, 4.82, 4.21], [4.78, 9.2, 4.79], [10.76, 9.99, 10.84], [7.6, 2.64, 8.07], [9.14, 10.53, 1.19], [7.89, 4.68, 9.58], [2.69, 10.3, 3.98], [1.51, 9.75, 0.65], [10.9, 9.05, 5.87], [8.41, 2.96, 2.04], [7.42, 1.93, 10.82], [10.73, 3.65, 3.83], [1.94, 11.1, 6.19], [5.93, 3.86, 11.19], [2.01, 4.91, 8.96], [1.35, 2.1, 5.17], [10.75, 6.41, 9.92], [5.03, 2.1, 1.53], [3.04, 10.55, 9.36], [6.73, 7.47, 8.8], [0.34, 10.56, 8.38], [3.88, 2.9, 6.46], [10.25, 0.1, 6.24], [11.22, 3.56, 10.23], [2.95, 7.57, 2.56], [6.54, 10.6, 8.37], [0.87, 0.65, 10.74], [9.2, 11.39, 8.59], [2.3, 2.78, 11.2], [4.06, 10.23, 1.59], [3.72, 5.88, 6.76], [4.61, 9.2, 7.54], [1.72, 5.28, 0.31], [0.01, 3.02, 1.36], [7.08, 10.3, 4.08], [1.23, 4.89, 5.71], [8.15, 7.74, 3.84], [6.03, 8.55, 2.2], [5.53, 6.43, 3.89], [6.01, 4.53, 6.0], [4.65, 7.82, 11.25], [10.69, 7.9, 0.7], [6.17, 4.42, 2.07], [9.53, 6.73, 6.05], [1.13, 8.37, 9.81], [10.09, 4.63, 8.05], [1.72, 4.55, 3.12], [7.2, 9.03, 11.33], [5.36, 10.8, 10.66], [1.85, 1.8, 8.14], [6.53, 7.65, 6.0], [6.72, 2.57, 4.1], [5.2, 4.36, 8.63], [9.36, 5.16, 0.38], [2.44, 1.75, 2.26], [0.07, 0.17, 1.93], [11.02, 6.82, 3.7], [5.18, 1.59, 9.09], [7.09, 0.58, 1.75], [0.65, 9.17, 2.93], [4.22, 0.2, 6.86], [9.0, 2.88, 5.82], [9.11, 1.01, 3.82]], "Ta": [[6.76, 2.62, 1.12], [9.9, 7.87, 4.65], [5.44, 9.28, 0.49], [1.08, 1.64, 1.01], [2.63, 1.48, 6.61], [8.3, 11.07, 2.89], [10.93, 9.76, 1.46], [6.59, 8.7, 7.52], [9.78, 4.81, 9.99], [3.38, 9.74, 5.97], [1.24, 10.41, 10.0], [6.46, 3.1, 9.44], [6.31, 8.15, 4.05], [6.04, 4.38, 3.98], [8.88, 3.11, 3.96], [10.04, 10.06, 7.49], [2.51, 9.31, 2.31], [4.8, 11.22, 8.87]]}}, "density": {"method": "The volume that VASP's r²SCAN+rVV10 gave after the learned potential's quench.", "known_error": "It was 4% from the measured density (root mean square) in 45 oxide glasses and dense films.", "g_per_cm3": 6.98}, "thermal_conductivity": {"method": "Calculated by the harmonic theory of Allen and Feldman, in r²SCAN+rVV10 without spin, by our plane-wave PAW DFT code. That relaxed the cell's atoms again at its volume, to 0.003 eV/Å, and found its force constants by perturbation theory, at 500 eV and Γ. They were interpolated to 4×4×4 wavevectors, with the long-ranged forces of the Born charges. A mode's diffusivity sums its couplings to the others by the heat flux, and we gave that sum's delta function a Gaussian's standard deviation of 0.97 meV, which is four spacings of the lower half of the modes. The modes have Bose–Einstein statistics, and the structure is frozen at every temperature. Anharmonicity, the long free paths of sound waves, any electrons' heat and a film's interfaces are left out.", "known_error": "It usually reads low, and it failed its check on films. For about 55 bulk oxide glasses at room temperature, it gave a median 0.8 of the measured value, and 0.65 to 1.1 for eight in ten. About a quarter of those were measured as diffusivities, which we multiplied by our own heat capacities. For 19 oxide and nitride films the median was 0.8 too, but that range was 0.5 to 1.6, and it predicted the changes between one laboratory's films no better than assuming none. In–Zn and In–Ga–Zn oxides read 0.45 to 0.75, and no oxide of Hf or Zr could be checked. Other temperatures are nearly unchecked, and the cold values can be much lower still, as Si₃N₄'s was at 100 K.", "at_300_k_w_per_m_k": 0.624, "along_x_y_and_z_at_300_k_w_per_m_k": [0.633, 0.573, 0.668], "by_temperature_w_per_m_k": {"100 K": 0.352, "150 K": 0.457, "200 K": 0.532, "250 K": 0.585, "300 K": 0.624, "400 K": 0.675, "500 K": 0.704, "600 K": 0.721}}, "dielectric_response": {"method": "Perturbation theory in r²SCAN+rVV10 by our DFT code, on a shifted 2×2×2 mesh, with the ions' part from the harmonic modes at Γ. One soft mode can dominate that part in a cell.", "known_error": "These weren't themselves checked against measurements. In 356 oxide cells both constants were a median 2% above those of a method in VASP, whose static constant erred by about 25% against measured oxides. That one was 1.6 to 1.8 times too high for five of nine films with much La or Zr, and only 0.4 to 0.6 of the four highest measured constants, those of Nb₂O₅, SrTa₂O₆, LaLuO₃ and a bismuth borate.", "electronic_dielectric_constant": 3.97, "static_dielectric_constant": 19.2, "mean_born_charges_e": {"Ba": 2.86, "Ge": 3.69, "La": 4.29, "O": -2.34, "Ta": 5.63}}, "run_times": ["r²SCAN+rVV10 relaxation, perturbation theory with a field and Allen–Feldman sums in our DFT code (102 atoms): 642 s on 16 vCPUs (AMD EPYC)."]}